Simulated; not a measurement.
{"formula": "FeTiTe2", "space_group": "Pmna", "property": "orbital make-up of the electronic states", "method": {"name": "r²SCAN+rVV10, with Löwdin's projections of the states", "program": "our DFT code", "known_error": "In our tests on 61 crystals, our DFT code and VASP agreed within 0.05 eV on a centre and 1 point on a share nine times in ten, but another choice of orbitals often changes a share by 10 to 60% of itself, and typically moves a centre by 0.1 eV, or by 0.3 for an early metal's d and 0.7 for a metal's p."}, "notes": ["Our DFT code projects the states on free atoms' orbitals, made orthogonal by Löwdin's method, and our own script averages over energy, so counts and shares are approximate.", "A shell's centre is the mean energy of the middle 80% of its filled states, over all its element's atoms, and its marks are the means around their 10% and 90% points. Its count includes its share of the bonds, so a formally empty shell has one too.", "Energies are from the Fermi level, and states are counted down to −12 eV, or −17 for Ti 3d, Te 5s and Te 5p. A shell may have gaps between its marks, so its centre is a mean and needn't be a level. Weight in a distant band can pull a mark far out, and the centre too.", "Densities of states are of both spins, and are converged to about 5%, except beside narrow peaks and in dips. Those at the Fermi level are averaged over about 0.1 eV, so beside a steep edge they take in its tail.", "The rest of the states lies in shells that aren't named, such as most elements' outer s, or in no orbital, as between the atoms. Most metals' empty p shells aren't projected on, so their neighbours' counts and shares take in part of that weight.", "These states are calculated without spin–orbit coupling, which would split Te 5p.", "The remaining notes are on the crystal's structure and ground state.", "r²SCAN+rVV10 can give a metal moments that are too large, or that the real one lacks, and can choose the wrong order.", "r²SCAN puts the magnetic metals Cr, Fe and Co too low in energy beside many of their compounds, so this crystal's energy above the hull may be too high."], "caution": "The crystal's structure or ground state is in some doubt; see the notes after the results.", "values": {"filled_shells": {"Fe 3d": {"electrons_per_atom": 6.7, "centre_eV": -2.85, "lower_mark_eV": -4.6, "upper_mark_eV": -0.7}, "Ti 3d": {"electrons_per_atom": 2.9, "centre_eV": -1.86, "lower_mark_eV": -5.1, "upper_mark_eV": -0.3}, "Te 5s": {"electrons_per_atom": 1.8, "centre_eV": -11.64, "lower_mark_eV": -12.4, "upper_mark_eV": -7.8}, "Te 5p": {"electrons_per_atom": 4.5, "centre_eV": -3.23, "lower_mark_eV": -5.3, "upper_mark_eV": -1.1}}, "states_at_the_fermi_level_per_eV_per_atom": 0.31, "mean_states_per_eV_per_atom_in_ranges_from_the_fermi_level": {"−1.5 to 0 eV": 0.79, "−0.3 to 0 eV": 0.59, "0 to 0.3 eV": 0.36, "0 to 1.5 eV": 0.69}, "shares_at_the_fermi_level_percent": {"Ti 3d": 45, "Fe 3d": 29, "Te 5p": 19, "the rest": 6}, "states_at_the_fermi_level_per_eV_per_atom_of_its_element": {"Fe 3d": 0.36, "Ti 3d": 0.55, "Te 5s": 0.003, "Te 5p": 0.11}}, "structure": {"cell": {"a": 8.177, "b": 7.254, "c": 6.506}, "sites": [["Fe", "4h", 0, 0.1238, 0.1255], ["Ti", "4e", 0.2854, 0, 0], ["Te", "4g", 0.25, 0.3147, 0.25], ["Te", "4h", 0, 0.2152, 0.7355]], "relaxed_in": "r²SCAN+rVV10", "starting_structure": "a calculated one from the Alexandria database"}, "ground_state": {"method": "r²SCAN+rVV10", "program": "our DFT code", "energy_above_hull_meV_per_atom": 104, "magnetic_order": "antiferromagnetic", "kind_of_order_is_decided_in_this_method": false}, "notes_on_the_results": {"notes": ["Within 1.5 eV of the Fermi level the density of states, per eV and atom and averaged over about 0.1 eV, is highest (1.16) at +1.40 eV. Within 1.5 eV of the Fermi level it is lowest (0.30) at +0.05 eV.", "The remaining notes are on the crystal's structure and ground state.", "The magnetic order is undecided, since the lowest states are too close to rank with confidence."]}, "run_times": {"this_property": ["Our DFT code, r²SCAN+rVV10 single point with density of states (32 atoms, 90 k-points, 400-point k-mesh for the density of states, spin-polarised): 8.2 min on 16 vCPUs (Intel Xeon)."]}}